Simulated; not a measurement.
{"what": "The least recoil energy that knocks SiH₃ off a surface, as in sputtering and in the ion step of plasma atomic layer etching", "surface": "Si(110), with one H on each top Si atom, then modified (added H: 12 in the cell, or 9.6 per nm²)", "kick": "It's given to the group SiH₃, led by its Si, along the outward normal. All its atoms get the same velocity, whereas a real collision usually hits one. Of a recoil of the Si alone, only 90% would be the motion of the group as a whole, so its threshold could be quite different.", "series": "Other records change the material, its ending, the modifier, its coverage, the kicked atoms or the angle.", "method": "Born–Oppenheimer molecular dynamics in plane-wave PAW DFT, with r²SCAN in VASP, a cutoff of 400 eV and no dipole correction. It has a shifted 2×2 mesh, Gaussian smearing of 0.08 eV, whose free energy it follows, and the PAW files H and Si.", "search": "The kicked atoms are given one common velocity, and the rest start still, at 0 K. Velocity Verlet moves them on VASP's forces, with no thermostat and a time step that keeps each move under about 0.1 Å. As bonds stretch, the electrons are solved again from spin-polarised starts, and a lower state is taken. A trial near the threshold then goes back to about where that state became the lower. The energy that it still gains is added to the outward motion of the kicked atoms and their ligands. A trial ends once the leading atom has turned back, or has come clear, with whatever it carries, by 2.5 Å more than the covalent radii's sum and at least 4 Å, or by 0.8 Å less once it's over the whole slab and pulled by under 0.2 eV/Å. One that does neither in 1.6 ps or 700 steps, or that nears the slab's next image, counts as not leaving. One that is clear counts as leaving if it has energy to spare. That is its kinetic energy along the normal, less the binding that remains and the numerical drift of the total energy, of which a hot molecule, or one with atoms that weren't kicked, is charged only its rise's share. The binding comes from the slab and the fragment calculated apart, each neutral and as it stands. Kicks are tried until one that takes it off and one that doesn't lie within 6%. That assumes that a stronger kick never does less, which can fail where the atom runs into others or can take them with it. Where that seemed likely, a weaker kick was tried too.", "limits": "This is one site and one direction, and counts only the first flight. What leaves is taken to be neutral, and the electrons stay in their lowest state that was found. Their total spin is free to change, which a real flight may be too quick for, and would then cost more. There are no vibrations, which would spread the threshold, and no spin–orbit coupling, which would lower it for a heavy open-shell atom. It isn't the ion energy at which sputtering begins, since an ion passes on only part of its energy, and that has to be turned outwards.", "check_against_measurements": "Three thresholds in r²SCAN were checked against electron-beam damage. A threshold's largest part is the energy to free an atom, which was checked by 24 elements' cohesive energies, without zero-point or spin–orbit terms. In r²SCAN those are a mean of 0.36 eV (6%) off, and the differences between elements 0.51 eV (25%), of which 94% have the right sign. The three thresholds meet the marks that were set beforehand, but those differences miss theirs, of 20%, so a comparison between elemental solids is rough. Si's own cohesive energy is 4.67 eV, 0.2% over its sublimation enthalpy at 298 K (CODATA, 1989). Its bonds to other elements weren't checked.", "slab": "H₃₆Si₆₀, over 125 Å². The slab was cut from the bulk crystal, with 5 atomic layers and an H-capped back. The lowest layer and its H are held. The modified layer is the lowest, in r²SCAN+rVV10 in our DFT code, of those that learned potentials proposed after 15,885 trial structures. A plasma leaves a layer that is less ordered, and often thicker. Its lattice is r²SCAN+rVV10's, from our DFT code. Its free atoms were relaxed in r²SCAN in VASP, to a largest force of 0.03 eV/Å.", "threshold_in_r²SCAN": {"eV": 8.07, "between_eV": [7.85, 8.292], "found": "as the middle of those two kicks, to within 2.7%", "the_Si_leaves_just_above_it_as": "SiH₃", "ratio_to_the_frozen_removal_energy": 2.54}, "the_kicked_atoms": {"about": "In r²SCAN, before the kick. Bonds are judged by distance, up to 1.25 times the covalent radii's sum, but none is counted between a compound's cations, and only one for an H on a non-metal. Bader's charges scatter by about 0.1 e between like atoms, and divide a bond between the host's own atoms unreliably.", "kicked_mass_Da": 31.1, "depth_of_the_Si_under_the_highest_atom_Å": 2.44, "bonds_to_the_rest_Å": {"Si–Si": [2.34]}, "bonds_within_the_group_Å": {"Si–H": [1.48, 1.49, 1.49]}, "in_the_way": "Going straight, a kicked Si would pass 2.09 Å from Si 45. They're 2.34 Å apart at rest, and their covalent radii sum to 2.22.", "Bader_charges_e": {"the_kicked_Si": 1.88, "the_whole_group": -0.01, "mean_of_the_atoms_that_hold_it": {"Si": 1.24}}, "the_slab's_gap_on_these_k_points_eV": 2.23}, "frozen_removal_energy": {"about": "The energy to take the kicked atoms far away with every atom frozen, theirs and the slab's, as single points on the r²SCAN structure. The slab and the free atoms are each neutral, and each the lowest that a few starting spins led to. The other methods start from r²SCAN's electronic states, and only rVV10 has long-range dispersion. Nothing relaxes, so it's more than a desorption energy.", "eV": {"r²SCAN": 3.18, "r²SCAN+rVV10": 3.34, "PBEsol": 3.39, "RPBE": 2.85, "HSE06": 3.19}, "the_methods": "agree that it costs energy", "spread_eV": 0.54, "spread_%_of_r²SCAN's": 17.1, "moments_in_r²SCAN_μB": {"free SiH₃": 1, "the slab that is left": 1.0}}, "trials_in_r²SCAN": [{"kick_eV": 4.756, "outcome": "the Si turned back", "after_fs": 263, "steps_calculated": 184, "highest_rise_of_the_group's_centre_Å": 5.8, "drift_of_the_total_energy_%_of_the_kick": 0.0}, {"kick_eV": 5.945, "outcome": "the Si turned back", "after_fs": 264, "steps_calculated": 207, "highest_rise_of_the_group's_centre_Å": 5.94, "drift_of_the_total_energy_%_of_the_kick": -0.1}, {"kick_eV": 7.431, "outcome": "the Si turned back", "after_fs": 212, "steps_calculated": 186, "highest_rise_of_the_group's_centre_Å": 6.46, "drift_of_the_total_energy_%_of_the_kick": 0.0}, {"kick_eV": 7.85, "outcome": "the Si turned back", "after_fs": 216, "steps_calculated": 188, "highest_rise_of_the_group's_centre_Å": 6.89, "drift_of_the_total_energy_%_of_the_kick": 0.1}, {"kick_eV": 8.292, "outcome": "SiH₃ leaves", "after_fs": 143, "steps_calculated": 140, "highest_rise_of_the_group's_centre_Å": 7.4, "kinetic_energy_along_the_normal_eV": 1.8, "binding_that_remains_eV": 0.11, "spare_eV": 1.67, "gained_by_changes_of_spin_state_eV": 0.03, "drift_of_the_total_energy_%_of_the_kick": 0.2}, {"kick_eV": 9.252, "outcome": "SiH₃ leaves", "after_fs": 107, "steps_calculated": 102, "highest_rise_of_the_group's_centre_Å": 6.62, "kinetic_energy_along_the_normal_eV": 4.11, "binding_that_remains_eV": 0.1, "spare_eV": 4.0, "gained_by_changes_of_spin_state_eV": 0.03, "drift_of_the_total_energy_%_of_the_kick": 0.1}, {"kick_eV": 11.52, "outcome": "SiH₃ leaves", "after_fs": 82, "steps_calculated": 98, "highest_rise_of_the_group's_centre_Å": 6.07, "kinetic_energy_along_the_normal_eV": 7.18, "binding_that_remains_eV": 0.11, "spare_eV": 7.07, "gained_by_changes_of_spin_state_eV": 0.03, "drift_of_the_total_energy_%_of_the_kick": 0.0}], "the_slowest_flight_that_left": {"about": "In r²SCAN, after the kick of 8.292 eV. The rise, the kinetic energy and the pull are along the normal, for the centre of mass of the kicked atoms with any ligands that hung on them, less any that have broken away. Their moment is that within the PAW spheres, which hold only part of it.", "columns": ["fs", "rise_Å", "kinetic_energy_eV", "the_cell's_potential_energy_eV", "pull_back_eV_per_Å", "moment_μB"], "rows": [[7.39, 0.53, 7.87, 0.36, 1.46, 0.0], [14.99, 1.04, 7.12, 0.48, 1.16, 0.0], [22.61, 1.54, 6.75, 0.14, 0.38, 0.0], [29.8, 2.0, 6.64, 0.44, 0.17, 0.0], [37.55, 2.5, 6.54, 1.11, 0.3, 0.0], [45.65, 3.01, 6.3, 1.53, 0.67, 0.0], [53.9, 3.52, 5.86, 1.95, 1.07, 0.0], [62.84, 4.04, 5.21, 2.2, 1.4, 0.0], [71.94, 4.54, 4.46, 2.49, 1.56, 0.0], [82.04, 5.05, 3.66, 2.83, 1.56, 0.0], [92.64, 5.53, 3.02, 3.02, 1.07, 0.2], [104.45, 6.02, 2.54, 3.07, 0.89, 0.23], [118.01, 6.53, 2.14, 3.22, 0.63, 0.28], [131.8, 7.02, 1.9, 3.36, 0.35, 0.3]], "hardest_pull_eV_per_Å": 1.58, "at_a_rise_of_Å": 4.61, "as_SiH₃_comes_clear": {"angle_from_the_normal_deg": 33, "kinetic_energy_of_its_sideways_motion_eV": 0.77, "kinetic_energy_of_its_rotation_and_vibration_eV": 0.05, "kinetic_energy_of_the_slab_eV": 2.09, "largest_move_of_an_atom_of_the_slab_Å": 5.09}}, "tests_of_the_method": {"The frozen removal energy in r²SCAN on a Γ-centred 3×3 mesh": {"eV": 3.18, "difference_eV": 0.0, "difference_%": 0.0}, "The frozen removal energy in r²SCAN with harder or semicore PAW files at 600 eV": {"eV": 3.17, "difference_eV": -0.01, "difference_%": -0.3}}, "structure": {"about": "In Å, with atoms counted from 0.", "cell": [[11.531, 0.0, 0.0], [0.0, 10.872, 0.0], [0.0, 0.0, 28.1]], "symbols": ["Si", "Si", "Si", "Si", "Si", "Si", "Si", "Si", "Si", "Si", "Si", "Si", "H", "H", "H", "H", "H", "H", "H", "H", "H", "H", "H", "H", "Si", "Si", "Si", "Si", "Si", "Si", "Si", "Si", "Si", "Si", "Si", "Si", "Si", "Si", "Si", "Si", "Si", "Si", "Si", "Si", "Si", "Si", "Si", "Si", "H", "H", "Si", "Si", "Si", "Si", "Si", "Si", "Si", "Si", "Si", "Si", "Si", "Si", "Si", "Si", "Si", "Si", "Si", "Si", "Si", "Si", "Si", "Si", "Si", "Si", "H", "H", "H", "H", "H", "H", "H", "H", "H", "H", "H", "H", "H", "H", "H", "H", "H", "H", "H", "H", "H", "H"], "positions": [[9.609, 4.077, 3.214], [9.609, 9.513, 3.214], [1.922, 4.077, 3.214], [1.922, 9.513, 3.214], [5.766, 4.077, 3.214], [5.766, 9.513, 3.214], [7.687, 0.0, 3.214], [7.687, 5.436, 3.214], [0.0, 0.0, 3.214], [0.0, 5.436, 3.214], [3.844, 0.0, 3.214], [3.844, 5.436, 3.214], [9.609, 3.203, 2.0], [9.609, 8.639, 2.0], [1.922, 3.203, 2.0], [1.922, 8.639, 2.0], [5.766, 3.203, 2.0], [5.766, 8.639, 2.0], [7.687, 0.874, 2.0], [7.687, 6.31, 2.0], [0.0, 0.874, 2.0], [0.0, 6.31, 2.0], [3.844, 0.874, 2.0], [3.844, 6.31, 2.0], [-0.006, 6.793, 5.134], [3.847, 6.801, 5.121], [7.687, 6.796, 5.131], [9.609, 2.719, 5.13], [1.919, 2.709, 5.114], [5.77, 2.718, 5.132], [1.913, 9.516, 7.026], [5.766, 9.519, 7.055], [9.61, 9.501, 7.061], [-0.002, 5.433, 7.056], [3.848, 5.432, 7.028], [7.69, 5.439, 7.053], [3.824, 1.381, 8.921], [7.679, 1.354, 8.961], [0.002, 1.373, 8.986], [1.931, 8.142, 8.918], [5.769, 8.156, 8.971], [9.63, 8.138, 8.985], [5.876, 3.863, 10.996], [9.561, 4.094, 10.877], [1.403, 4.808, 12.513], [0.802, 7.873, 14.681], [7.689, 10.857, 10.868], [-0.138, 11.07, 11.019], [1.968, 9.012, 10.125], [6.268, 2.862, 12.027], [-0.005, 12.226, 5.135], [3.847, 12.232, 5.123], [7.69, 12.228, 5.13], [9.609, 8.156, 5.131], [1.917, 8.149, 5.119], [5.768, 8.158, 5.133], [1.92, 14.959, 7.007], [5.769, 14.951, 7.052], [9.606, 14.947, 7.051], [-0.006, 10.873, 7.066], [3.838, 10.865, 7.034], [7.694, 10.866, 7.048], [3.848, 6.811, 8.921], [7.682, 6.79, 8.978], [0.026, 6.774, 8.991], [1.918, 13.602, 8.903], [5.758, 13.578, 8.962], [9.604, 13.593, 8.971], [5.912, 9.334, 10.997], [9.623, 9.537, 10.877], [2.793, 8.523, 13.644], [0.653, 16.408, 14.608], [7.629, 16.281, 10.881], [-0.228, 16.525, 11.054], [1.962, 14.501, 10.093], [3.95, 7.856, 14.295], [-0.528, 12.066, 12.056], [2.761, 8.1, 12.221], [1.466, 3.324, 12.453], [4.627, 9.957, 11.395], [9.543, 3.237, 12.099], [2.764, 5.351, 12.277], [4.565, 4.42, 11.406], [3.764, 0.546, 10.151], [0.777, 8.354, 16.088], [10.687, 6.736, 11.883], [2.992, 9.993, 13.699], [1.158, 10.482, 11.446], [1.499, 15.839, 15.692], [6.26, 8.336, 12.047], [3.807, 5.963, 10.143], [7.732, 11.706, 12.094], [9.552, 8.711, 12.115], [-0.347, 8.486, 13.962], [-0.747, 15.953, 14.823], [7.677, 17.125, 12.109]], "held_atoms": [0, 1, 2, 3, 4, 5, 6, 7, 8, 9, 10, 11, 12, 13, 14, 15, 16, 17, 18, 19, 20, 21, 22, 23], "kicked_atoms": [70, 75, 77, 86], "direction_of_the_kick": [0, 0, 1], "moves_of_over_0.2_Å_by_the_end_of_the_trial_at_8.292_eV": {"Si 44": [0.04, 0.55, 0.32], "Si 45": [1.1, -0.49, 2.16], "Si 70": [-1.22, -0.46, 7.34], "Si 71": [0.18, 0.56, 0.48], "H 75": [-3.11, -1.07, 6.78], "H 77": [-0.18, 0.35, 9.78], "H 78": [0.08, 0.55, 0.47], "H 81": [0.01, 0.5, 0.13], "H 84": [0.79, 0.46, 0.53], "H 85": [-0.26, 0.03, -0.13], "H 86": [-2.53, -0.97, 7.08], "H 88": [-0.72, -0.21, 0.05], "H 93": [3.69, -1.26, 3.27], "H 94": [0.21, 1.59, 0.25]}}, "run_times": ["r²SCAN relaxation in VASP (96 atoms): 228 s on 32 vCPUs (AMD EPYC).", "single point in VASP (r²SCAN), 9 runs (92 to 96 atoms): 58 to 633 s each on 32 vCPUs (AMD EPYC, Intel Xeon).", "single points of a free atom or molecule in VASP, in several spin states (r²SCAN), 5 runs (4 atoms): 39 to 194 s each on 16 vCPUs (AMD EPYC, Intel Xeon).", "a leg of a r²SCAN trajectory in VASP, 15 runs (96 atoms): 361 to 4,678 s each on 32 vCPUs (AMD EPYC, Intel Xeon).", "single points in VASP (r²SCAN, r²SCAN+rVV10, PBEsol, RPBE), 2 runs (92 to 96 atoms): 114 to 211 s each on 32 vCPUs (AMD EPYC).", "single points of a free atom or molecule in VASP, in several spin states (r²SCAN, r²SCAN+rVV10, PBEsol, RPBE) (4 atoms): 183 s on 16 vCPUs (AMD EPYC).", "r²SCAN single point in VASP, with Bader's charges by critic2 (96 atoms): 111 s on 32 vCPUs (AMD EPYC).", "single points in VASP (r²SCAN, HSE06), 2 runs (92 to 96 atoms): 995 to 2,279 s each on 32 vCPUs (AMD EPYC).", "single points of a free atom or molecule in VASP, in several spin states (r²SCAN, HSE06) (4 atoms): 122 s on 16 vCPUs (AMD EPYC)."]}